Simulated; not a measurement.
{"material": "amorphous SiO₂/largely crystalline HfO₂ with an oxide layer of 50% Ce and 50% Sn", "family": "dipole layers between amorphous silica and largely crystalline hafnia", "design": {"dopant": "Sn", "codopant": "Ce", "share": 50}, "added_cations_1e14_per_cm2": {"Ce": 3.63, "Sn": 3.63}, "method": "Learned potentials made this structure. NEP89 quenched the two films, and PET-MAD relaxed them, and then, with every mass set to 25 u, melted the middle of the stack at 5000 K, held it at 3200 K for 4.5 ps, cooled it to 1400 K in 9 ps and then to 100 K, and relaxed it. r²SCAN at 500 eV (PAW, Γ point, dipole correction) then relaxed it for up to 12 steps, towards 0.12 eV/Å. Atoms tagged 0 stayed where the potentials put them, and those tagged 2 moved as one body. The undoped stacks' and crystalline oxides' values were calculated beforehand in the DFT code, with the same PAW files. A threshold shift is the vacuum step of a blank, which is the same stack with a layer of HfO₂, less this stack's.", "check_against_measurements": "This method missed its check: for six elements, differences between mean shifts were 0.32 V off, where 0.25 was allowed and predicting no change gives 0.44. That supports a large change's direction, and not its size. The other quantities are unchecked. No measured shift was compared for Ce. No measured shift was compared for Sn.", "limits": "There is no silicon channel, gate metal or fixed charge, and the layer was put at the interface by hand. The potentials have no explicit long-range electrostatics. PET-MAD's energies favour large dipoles more than r²SCAN's do, so it probably exaggerates differences between layers. The slab's free faces can set its gap. The melt's height is fixed by an assumed volume for each oxide, which the added thickness mostly repeats.", "note": "This is one small glass. Its step scatters from glass to glass by 0.6 to 1.2 V, depending on the layer, so only the mean of many is a prediction. A state's shares are as the DFT code divides it among the atoms, and another division would give other shares.", "zero_of_the_shifts": "The blank only adds HfO₂ to HfO₂, which should shift nothing, yet its vacuum step lies 0.26 ± 0.05 V from that of the stack with no layer, for an unknown cause. So the zero of these shifts is unsure by about that much, and those from the blank were mostly more negative than the measured ones.", "threshold_shift_of_all_cells_V": {"mean": -0.331, "standard_error": 0.055, "cells": 119, "mean_from_the_stack_with_no_layer": -0.073}, "r2SCAN": {"vacuum_step_hafnia_less_silica_eV": 0.367, "slab_gap_eV": 0.304, "highest_filled_state_shares": {"O": 0.96, "Si": 0.0, "Hf": 0.04, "Sn": 0.0, "Ce": 0.0}, "lowest_empty_state_shares": {"O": 0.05, "Si": 0.0, "Hf": 0.0, "Sn": 0.0, "Ce": 0.95}, "threshold_shift_V": -1.252, "largest_force_left_eV_per_angstrom": 0.237, "dopants": {"Ce": {"effective_coordination_number": 4.75, "oxygen_bond_angstrom": 2.224, "share_of_its_oxygens_on_Si": 0.24, "share_of_its_oxygens_on_Hf": 0.81}, "Sn": {"effective_coordination_number": 4.85, "oxygen_bond_angstrom": 2.026, "share_of_its_oxygens_on_Si": 0.12, "share_of_its_oxygens_on_Hf": 0.76}}, "Si_O_Si_bridges": 45, "oxygens_on_one_Si": 6, "O_O_bonds": 0}, "structure_from_the_learned_potentials": {"cell_angstrom": [10.5, 10.5, 29.0], "elements": "O Si O O O O Si O O O Si O O Si O O Si Si Si O O Si O O O Si Si O Si O O O Si O O Si Si O O Si O Si O Si O O O O Si Si O O Si O O Si O O Si O O O O O O O Si O O O Si O O O Hf O O O O O Hf O O Hf O O Hf O O O Hf O O O Hf O O O Hf O Hf O O O O O O O O O O O Hf O O Hf Hf Hf O O Hf O O Hf Hf Hf Hf Hf Hf Hf O O O Hf Hf Hf O O O O O O Hf O O Sn O O Ce O O O Sn O Sn O O Ce Ce Sn O O O O O O O Ce", "tags": "010010001011001101110100101100110100100110001000000100100001011101101111112212221112112212212112212111222112122222112122222121222111111121111212111111111111111111111111", "positions_angstrom": [[7.891, 5.193, 6.14], [9.32, 1.965, 10.253], [6.822, 0.282, 7.87], [1.609, 0.13, 7.821], [1.736, 1.779, 10.116], [0.536, 1.276, 5.699], [8.693, 3.921, 6.804], [8.406, 7.182, 7.842], [1.64, 2.596, 14.165], [0.491, 7.145, 7.734], [8.878, 4.695, 9.868], [7.829, 1.87, 9.664], [2.058, 3.404, 5.19], [9.74, 7.282, 8.78], [9.787, 6.032, 9.866], [7.098, 9.113, 9.738], [4.563, 2.6, 8.079], [2.348, 6.166, 11.941], [6.364, 5.996, 10.503], [6.095, 7.529, 13.679], [5.439, 8.671, 7.573], [8.179, 8.519, 10.734], [3.94, 5.146, 5.052], [1.858, 6.798, 5.461], [5.305, 6.389, 9.313], [4.308, 0.776, 5.75], [5.029, 7.199, 12.563], [1.98, 4.645, 12.496], [6.03, 9.64, 8.724], [7.02, 7.79, 5.667], [1.016, 6.957, 12.404], [3.372, 2.493, 12.155], [7.302, 1.797, 8.136], [9.56, 8.509, 9.821], [4.41, 7.724, 5.306], [0.564, 7.515, 6.138], [3.962, 9.375, 10.518], [9.622, 7.086, 5.51], [4.414, 2.258, 5.002], [3.205, 1.692, 10.778], [9.502, 1.143, 11.578], [1.221, 1.483, 8.623], [6.127, 2.892, 8.177], [3.434, 6.524, 5.788], [7.519, 7.046, 10.956], [3.928, 3.719, 7.124], [5.436, 10.142, 5.393], [4.317, 1.161, 7.342], [8.194, 6.815, 6.261], [3.628, 3.622, 5.535], [8.135, 2.38, 6.852], [3.494, 6.779, 13.026], [0.884, 2.815, 6.12], [3.536, 6.479, 7.397], [10.133, 1.459, 8.935], [1.424, 10.497, 6.199], [8.848, 4.271, 8.365], [2.868, 0.084, 5.462], [5.616, 8.594, 5.957], [7.307, 4.718, 10.278], [0.703, 9.109, 5.88], [4.772, 8.474, 11.584], [5.428, 5.821, 11.797], [4.91, 10.302, 9.612], [10.112, 3.799, 6.031], [4.082, 2.433, 9.624], [3.718, 6.778, 9.052], [1.507, 2.741, 7.636], [3.318, 8.331, 9.429], [8.3, 9.191, 12.157], [2.774, 3.435, 13.324], [2.858, 6.077, 10.357], [1.192, 3.519, 19.491], [10.193, 8.418, 16.862], [10.015, 0.618, 22.469], [8.267, 10.002, 22.182], [5.467, 5.513, 15.74], [6.515, 9.68, 23.994], [8.266, 7.278, 21.99], [8.262, 2.029, 21.983], [1.022, 2.992, 16.196], [4.268, 8.41, 15.932], [0.916, 9.81, 12.607], [4.764, 8.532, 23.571], [9.645, 6.026, 20.354], [8.632, 5.372, 15.546], [1.263, 8.534, 23.575], [1.263, 4.756, 22.185], [3.7, 8.674, 19.271], [4.764, 10.003, 22.18], [8.264, 3.279, 23.569], [1.168, 10.212, 15.165], [8.265, 4.753, 22.182], [6.624, 2.525, 15.321], [7.997, 7.33, 19.785], [3.015, 1.987, 23.938], [3.019, 7.238, 23.947], [8.367, 3.264, 19.529], [6.514, 5.867, 22.474], [6.162, 8.586, 20.182], [8.425, 3.272, 15.731], [9.056, 3.479, 13.78], [4.762, 4.755, 22.183], [6.511, 7.239, 23.942], [6.513, 1.987, 23.936], [3.245, 5.804, 20.337], [7.32, 8.143, 16.006], [4.76, 7.28, 21.987], [0.994, 5.661, 18.006], [4.762, 2.029, 21.982], [10.01, 1.986, 23.941], [1.264, 10.004, 22.182], [3.014, 0.618, 22.468], [1.261, 7.282, 21.992], [3.103, 0.735, 20.212], [0.569, 8.538, 14.05], [8.266, 8.532, 23.573], [2.785, 4.766, 18.734], [3.013, 9.68, 23.995], [1.26, 2.031, 21.985], [4.763, 3.279, 23.568], [10.016, 9.678, 23.998], [10.011, 7.236, 23.951], [9.921, 4.57, 19.07], [10.014, 5.869, 22.476], [1.366, 1.535, 19.68], [1.262, 3.282, 23.571], [6.516, 0.616, 22.467], [3.013, 5.87, 22.475], [8.354, 0.457, 19.469], [8.735, 9.058, 19.399], [0.994, 1.255, 17.684], [6.544, 0.807, 20.255], [7.088, 6.215, 16.668], [4.74, 7.121, 19.674], [4.872, 10.183, 19.702], [6.513, 4.428, 23.996], [6.512, 5.673, 20.327], [1.497, 7.255, 15.349], [6.978, 4.13, 17.342], [9.87, 3.634, 17.209], [10.013, 4.427, 23.998], [10.365, 6.5, 16.56], [3.012, 4.428, 23.998], [9.919, 1.793, 15.493], [6.548, 3.924, 19.35], [9.363, 9.818, 14.558], [8.804, 6.184, 18.033], [5.012, 3.337, 16.222], [9.394, 7.299, 14.048], [5.384, 0.156, 17.785], [9.635, 3.546, 10.714], [10.193, 10.411, 16.547], [3.215, 0.111, 11.226], [5.836, 9.543, 16.258], [10.148, 0.796, 20.279], [6.475, 10.259, 14.574], [10.03, 5.242, 13.436], [3.518, 6.562, 15.651], [7.713, 8.752, 14.017], [8.585, 0.625, 17.53], [2.787, 3.53, 16.985], [6.358, 7.031, 18.299], [0.671, 4.837, 15.264], [3.828, 3.996, 14.375], [3.783, 6.223, 17.832], [4.701, 3.621, 18.787], [0.068, 0.994, 13.374]]}, "structure_after_r2SCAN": {"cell_angstrom": [10.5, 10.5, 29.0], "elements": "O Si O O O O Si O O O Si O O Si O O Si Si Si O O Si O O O Si Si O Si O O O Si O O Si Si O O Si O Si O Si O O O O Si Si O O Si O O Si O O Si O O O O O O O Si O O O Si O O O Hf O O O O O Hf O O Hf O O Hf O O O Hf O O O Hf O O O Hf O Hf O O O O O O O O O O O Hf O O Hf Hf Hf O O Hf O O Hf Hf Hf Hf Hf Hf Hf O O O Hf Hf Hf O O O O O O Hf O O Sn O O Ce O O O Sn O Sn O O Ce Ce Sn O O O O O O O Ce", "tags": "010010001011001101110100101100110100100110001000000100100001011101101111112212221112112212212112212111222112122222112122222121222111111121111212111111111111111111111111", "positions_angstrom": [[7.891, 5.193, 6.14], [9.341, 1.936, 10.247], [6.822, 0.282, 7.87], [1.609, 0.13, 7.821], [1.754, 1.789, 10.111], [0.536, 1.276, 5.699], [8.693, 3.921, 6.804], [8.406, 7.182, 7.842], [1.738, 2.073, 14.026], [0.491, 7.145, 7.734], [8.909, 4.683, 9.866], [7.843, 1.868, 9.664], [2.058, 3.404, 5.19], [9.74, 7.282, 8.78], [9.803, 6.02, 9.843], [7.111, 9.186, 9.759], [4.563, 2.6, 8.079], [2.302, 5.813, 11.853], [6.37, 5.947, 10.445], [5.877, 7.308, 13.708], [5.439, 8.671, 7.573], [8.168, 8.512, 10.729], [3.94, 5.146, 5.052], [1.858, 6.798, 5.461], [5.3, 6.314, 9.262], [4.308, 0.776, 5.75], [4.924, 7.055, 12.471], [2.054, 4.273, 12.423], [6.03, 9.64, 8.724], [7.02, 7.79, 5.667], [0.906, 6.456, 12.321], [3.583, 2.265, 12.158], [7.302, 1.797, 8.136], [9.551, 8.502, 9.823], [4.41, 7.724, 5.306], [0.564, 7.515, 6.138], [3.893, 9.261, 10.49], [9.622, 7.086, 5.51], [4.414, 2.258, 5.002], [3.229, 1.582, 10.751], [9.648, 1.018, 11.481], [1.221, 1.483, 8.623], [6.127, 2.892, 8.177], [3.434, 6.524, 5.788], [7.462, 7.054, 10.883], [3.928, 3.719, 7.124], [5.436, 10.142, 5.393], [4.317, 1.161, 7.342], [8.194, 6.815, 6.261], [3.628, 3.622, 5.535], [8.135, 2.38, 6.852], [3.404, 6.56, 12.879], [0.884, 2.815, 6.12], [3.536, 6.479, 7.397], [10.133, 1.493, 8.896], [1.424, 10.497, 6.199], [8.848, 4.271, 8.365], [2.868, 0.084, 5.462], [5.616, 8.594, 5.957], [7.346, 4.688, 10.285], [0.703, 9.109, 5.88], [4.727, 8.382, 11.562], [5.423, 5.713, 11.715], [4.848, 10.206, 9.604], [10.112, 3.799, 6.031], [4.096, 2.368, 9.614], [3.695, 6.656, 9.044], [1.507, 2.741, 7.636], [3.256, 8.186, 9.447], [8.264, 9.124, 12.188], [2.816, 3.098, 13.326], [2.838, 5.845, 10.271], [1.335, 2.812, 19.469], [10.335, 7.746, 16.464], [10.139, -0.117, 22.439], [8.392, 9.267, 22.152], [5.8, 5.114, 15.561], [6.64, 8.945, 23.964], [8.39, 6.543, 21.96], [8.387, 1.294, 21.953], [1.144, 2.341, 16.092], [4.297, 8.094, 16.022], [0.861, 9.199, 12.646], [4.888, 7.798, 23.541], [9.778, 5.3, 20.325], [8.867, 4.916, 15.503], [1.388, 7.799, 23.545], [1.388, 4.021, 22.155], [3.94, 7.926, 19.132], [4.888, 9.268, 22.15], [8.388, 2.545, 23.539], [1.21, 9.704, 15.148], [8.389, 4.019, 22.152], [6.667, 2.099, 15.39], [8.176, 6.676, 19.802], [3.14, 1.252, 23.908], [3.143, 6.504, 23.917], [8.541, 2.508, 19.413], [6.639, 5.132, 22.444], [6.336, 7.864, 20.272], [8.517, 2.792, 15.697], [9.025, 3.047, 13.722], [4.886, 4.02, 22.153], [6.635, 6.504, 23.912], [6.638, 1.253, 23.906], [3.439, 5.097, 20.223], [7.346, 7.701, 15.967], [4.885, 6.545, 21.957], [1.194, 4.993, 18.055], [4.886, 1.294, 21.952], [10.135, 1.251, 23.911], [1.388, 9.269, 22.152], [3.138, -0.117, 22.438], [1.385, 6.547, 21.962], [3.196, -0.024, 20.181], [0.522, 7.968, 14.183], [8.39, 7.797, 23.543], [2.935, 4.034, 18.664], [3.137, 8.945, 23.965], [1.385, 1.296, 21.955], [4.887, 2.545, 23.538], [10.14, 8.944, 23.968], [10.136, 6.502, 23.921], [10.1, 3.864, 19.062], [10.138, 5.135, 22.446], [1.472, 0.826, 19.685], [1.387, 2.547, 23.541], [6.64, -0.118, 22.437], [3.137, 5.135, 22.445], [8.464, -0.196, 19.457], [8.871, 8.4, 19.337], [0.984, 0.583, 17.684], [6.673, 0.064, 20.274], [7.346, 5.788, 16.664], [4.973, 6.434, 19.731], [4.98, 9.485, 19.743], [6.638, 3.693, 23.966], [6.684, 4.969, 20.282], [1.632, 6.535, 15.167], [7.171, 3.701, 17.321], [10.031, 3.131, 17.133], [10.138, 3.692, 23.968], [10.625, 5.751, 16.561], [3.136, 3.693, 23.968], [9.946, 1.273, 15.434], [6.738, 3.243, 19.284], [9.37, 9.322, 14.594], [9.039, 5.642, 18.002], [5.095, 3.088, 16.245], [9.25, 6.862, 13.76], [5.567, -0.412, 17.905], [9.642, 3.523, 10.74], [10.222, 9.83, 16.528], [3.076, -0.02, 11.146], [5.944, 9.164, 16.272], [10.264, 0.083, 20.256], [6.54, 9.875, 14.577], [10.053, 4.766, 13.386], [3.837, 6.227, 15.435], [7.703, 8.333, 13.969], [8.584, -0.067, 17.485], [2.891, 2.654, 16.992], [6.503, 6.408, 18.294], [0.782, 4.174, 15.193], [3.758, 3.77, 14.437], [3.95, 5.23, 17.425], [4.9, 2.918, 18.707], [0.04, 0.414, 13.298]]}, "run_times": ["melt and quench of 2 cells with the learned potential PET-MAD, 64 runs (168 atoms): 2,200 to 5,643 s each on 4 vCPUs (AMD EPYC, Intel Xeon).", "r²SCAN relaxation, 127 runs (168 atoms): 482 to 7,716 s each on 16 vCPUs (AMD EPYC, Intel Xeon).", "HSE06 single point, 4 runs (168 atoms): 494 to 1,278 s each on 16 vCPUs (AMD EPYC, Intel Xeon)."]}